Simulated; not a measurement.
{"fragment": "SiH2Cl", "formula": "SiH2Cl", "face": "ScSi(010)", "about": "Part of a network of reactions for the thermal atomic layer deposition of ScSi on itself. The slab was cut from the crystal at rev-vdW-DF2's lattice (a = 3.975, b = 9.870, c = 3.658 Å), and is 7.6 Å thick, with its lowest 50% of atoms held and Sc and Si outermost. In rev-vdW-DF2 it had the lowest surface energy of 26 endings of 9 low-index faces that aren't polar, each in its smallest cell, at chemical potentials midway between those of the film's equilibria with its two neighbouring solids. In rev-vdW-DF2's tests of this slab with Cl, CO and an adatom, a finer k-mesh than the energies' moved an energy of adsorption by up to 0.01 eV (0.6%), a wider cell (where the site was the same) by 0.007 eV (0.3%), and more held layers by 0.02 eV (1.1%), where the percentages are of those energies' mean size. Its low work function can bring the program's warning of density in the vacuum, but 7.5 Å more vacuum moved the energies of HN(CH₃)₂, CH₃ and Br by at most 0.001 eV (0.1% of their binding).", "method": "Plane-wave PAW DFT. rev-vdW-DF2 made the structures and vibrations, from starts that learned potentials proposed, and r²SCAN+rVV10, optB88-vdW and RPBE are single points on those structures. optB88-vdW is close kin to rev-vdW-DF2, so their agreement shows little, and RPBE has no dispersion, so it binds large fragments too weakly. A star marks what is adsorbed. Each fragment is alone in its cell on a clean face, where a film that grows is crowded and rough. Energies are electronic, with no zero-point energy unless they say so. The slab is Sc32Si32, with its lowest 32 atoms held, in a cell of 1.16 nm² by 25 Å, with a dipole correction. Its k-mesh is 2×2 shifted for structures and 3×3 for energies, which are extrapolated from a Gaussian smearing of 0.2 eV. Each energy had a search for lower electronic states. rev-vdW-DF2's also tested for a magnet, and the other methods have spin only where it found one. Free molecules and solids were relaxed in rev-vdW-DF2 too, in cells and meshes of their own, and each method has one cutoff for them and the slab. Atoms count as bonded within 1.22 times the sum of their covalent radii plus 0.1 Å, and hollows of different stacking aren't told apart. Wavenumbers are with the slab held still, so by the reduced mass the stretch of a bond to one of its atoms is too low, by up to about half where that atom is much the lighter.", "search": "The learned potential PET-MAD relaxed 40 starts, which were made by docking it at random sites. It then tried 16 changes to the lowest. Another learned potential relaxed 96 more starts. DFT relaxed 6 of the proposed structures. Its state came from none of those searches' starts, but from a second search or a saddle's descent.", "known_errors": ["Against 9 binding energies of H, O and small molecules on Ru, Rh and Ir, derived from measurements, the mean absolute error was 0.33 eV (29% of the mean size) in rev-vdW-DF2, 0.49 (43%) in r²SCAN+rVV10, 0.33 (29%) in optB88-vdW and 0.29 (25%) in RPBE. In rev-vdW-DF2, all of them were too strong. RPBE's error is mostly that of NH₃ and two alkanes, which it binds too weakly or not at all. In rev-vdW-DF2, 7 differences between them of over 0.2 eV (0.61 on average) were 25% off, and 100% had the right sign. So rev-vdW-DF2 missed our pass mark (0.2 eV and 25%, with differences under 50% off and 85% right in sign). Trends between faces are barely tested. No measured case had a halogen, a precursor or a large ligand, or was on Mo or a compound.", "A random 75 early fragments were searched again, about three times as hard and from another seed. In rev-vdW-DF2 that found a state over 0.1 eV lower (3% of a mean formation energy) in 6 of them, by at most 0.8 eV. The larger ones among them had had about 50 to 65 starts on PET-MAD, where later ones have 112."], "first_starts_that_became_something_else_on_PET-MAD": {"SiH2* + Cl*": 21, "SiH* + Cl* + H*": 1}, "formation_energy_eV": {"reaction": "SiH4(g) + HCl(g) → SiH2Cl* + 1.5 H2(g)", "rev-vdW-DF2": -2.21, "r²SCAN+rVV10": -2.2, "optB88-vdW": -2.28, "RPBE": -1.48, "range": "0.80 eV, 39% of their mean size (0.08 eV without RPBE)", "signs": "agree"}, "in_rev-vdW-DF2": {"bonded": "Si to 2 Sc and 1 Si; H to 1 Sc; Cl to 2 Sc", "bonds_to_the_slab_Å": {"Si1–Sc(s)": [2.74, 3.07], "Si1–Si(s)": [2.88], "H3–Sc(s)": [2.07], "Cl4–Sc(s)": [2.86, 2.86]}, "own_bonds_Å": {"Si1–H2": 1.52, "Si1–H3": 1.59, "Si1–Cl4": 2.44}, "bader_charge_e": -1.04, "bader_charges_e": {"Si1": 1.08, "H2": -0.65, "H3": -0.71, "Cl4": -0.77}, "work_function_eV": {"clean": 2.93, "with_it": 3.61}, "d_band_centre_of_the_bonded_atoms_when_clean_eV": 1.38, "largest_move_of_a_slab_atom_Å": 0.22, "wavenumbers_cm-1": "61 75 119 160 184 198 487 573 657 1110 1662 1963", "poses_and_their_eV_above_it_on_the_structures_mesh": [["Si to 2 Sc and 1 Si; H to 1 Sc; Cl to 2 Sc", 0.0], ["Si to 1 Sc; Cl to 1 Sc", 0.1], ["Si to 3 Sc and 1 Si; H to 1 Sc (×2)", 0.23]], "structure_Å": "Si1 0.00 0.00 2.07; H2 0.01 -0.08 3.60; H3 1.02 -1.21 1.96; Cl4 1.83 1.60 2.26; Si(s) 0.83 0.51 -0.64; Sc(s) 1.02 -2.10 0.08; Sc(s) -1.81 0.51 0.08; Sc(s) 0.67 3.11 0.13; Sc(s) 3.43 0.60 0.12"}, "doubts": ["Some of these results are doubtful; see the notes after them."], "notes_on_the_results": {"doubts": ["In DFT 2 of its 6 starts didn't stay whole, and the lowest of those became SiH2* + Cl*, so this minimum may be a high and short-lived one, whose energy is no guide to how strongly the face binds it."]}, "run_times": ["a search for a fragment's poses with the learned potential PET-MAD (68 atoms): 193 s on 16 vCPUs (AMD EPYC).", "relaxations with a learned potential, and not DFT (68 atoms): 12 s on one shared H100.", "rev-vdW-DF2 relaxation of a slab, 7 runs (64 to 68 atoms): 28 to 234 s each on 16 vCPUs (AMD EPYC, Intel Xeon).", "rev-vdW-DF2 single point on a slab, with a search for lower electronic states, 3 runs (64 to 68 atoms): 26 to 489 s each on 16 vCPUs (AMD EPYC, Intel Xeon).", "r²SCAN+rVV10 single point on a slab, with a search for lower electronic states, 2 runs (64 to 68 atoms): 99 to 177 s each on 16 vCPUs (AMD EPYC, Intel Xeon).", "optB88-vdW single point on a slab, with a search for lower electronic states, 2 runs (64 to 68 atoms): 34 to 59 s each on 16 vCPUs (AMD EPYC, Intel Xeon).", "RPBE single point on a slab, with a search for lower electronic states, 2 runs (64 to 68 atoms): 37 to 48 s each on 16 vCPUs (Intel Xeon).", "rev-vdW-DF2 force constants of an adsorbate by finite differences in the DFT code (68 atoms): 292 s on 16 vCPUs (AMD EPYC)."]}